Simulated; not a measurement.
{"formula": "VFe3Ni12", "space_group": "P4/mmm", "property": "orbital make-up of the electronic states", "method": {"name": "r²SCAN, with Löwdin's projections of the states", "program": "our DFT code", "known_error": "In our tests on 61 crystals, our DFT code and VASP agreed within 0.05 eV on a centre and 1 point on a share nine times in ten, but another choice of orbitals often changes a share by 10 to 60% of itself, and typically moves a centre by 0.1 eV, or by 0.3 for an early metal's d and 0.7 for a metal's p."}, "notes": ["Our DFT code projects the states on free atoms' orbitals, made orthogonal by Löwdin's method, and our own script averages over energy, so counts and shares are approximate.", "A shell's centre is the mean energy of the middle 80% of its filled states, over all its element's atoms, and its marks are the means around their 10% and 90% points. Its count includes its share of the bonds, so a formally empty shell has one too.", "Energies are from the Fermi level, and states are counted down to −12 eV, or −17 for V 3d. A shell may have gaps between its marks, so its centre is a mean and needn't be a level. Weight in a distant band can pull a mark far out, and the centre too.", "Densities of states are of both spins, and are converged to about 5%, except beside narrow peaks and in dips. Those at the Fermi level are averaged over about 0.1 eV, so beside a steep edge they take in its tail.", "The rest of the states lies in shells that aren't named, such as most elements' outer s, or in no orbital, as between the atoms. Most metals' empty p shells aren't projected on, so their neighbours' counts and shares take in part of that weight.", "The remaining notes are on the crystal's structure and ground state.", "r²SCAN puts the magnetic metals Cr, Fe and Co too low in energy beside many of their compounds, so one that has been made can seem unstable, most of all where that element is among its competing phases.", "r²SCAN can give a metal moments that are too large, or that the real one lacks, and can choose the wrong order."], "caution": "The crystal's structure or ground state is in some doubt; see the notes after the results.", "structure": {"cell": {"a": 3.514, "c": 14.075}, "sites": [["V", "1a", 0, 0, 0], ["Fe", "1b", 0, 0, 0.5], ["Fe", "2g", 0, 0, 0.2516], ["Ni", "1c", 0.5, 0.5, 0], ["Ni", "1d", 0.5, 0.5, 0.5], ["Ni", "2h", 0.5, 0.5, 0.2496], ["Ni", "4i", 0, 0.5, 0.1242], ["Ni", "4i", 0, 0.5, 0.3751]], "relaxed_in": "r²SCAN", "starting_structure": "a calculated one from the Alexandria database"}, "values": {"filled_shells": {"V 3d": {"electrons_per_atom": 4.0, "centre_eV": -2.84, "lower_mark_eV": -4.9, "upper_mark_eV": -0.7}, "Fe 3d": {"electrons_per_atom": 6.5, "centre_eV": -3.88, "lower_mark_eV": -5.6, "upper_mark_eV": -1.5}, "Ni 3d": {"electrons_per_atom": 8.8, "centre_eV": -2.47, "lower_mark_eV": -4.4, "upper_mark_eV": -1.0}}, "states_at_the_fermi_level_per_eV_per_atom": 0.58, "mean_states_per_eV_per_atom_in_ranges_from_the_fermi_level": {"−1.5 to 0 eV": 1.2, "−0.3 to 0 eV": 0.53, "0 to 0.3 eV": 0.56, "0 to 1.5 eV": 1.06}, "shares_at_the_fermi_level_percent": {"Ni 3d": 74, "Fe 3d": 9, "V 3d": 7, "the rest": 9}, "states_at_the_fermi_level_per_eV_per_atom_of_its_element": {"V 3d": 0.68, "Fe 3d": 0.29, "Ni 3d": 0.57}}, "ground_state": {"method": "r²SCAN", "program": "our DFT code", "energy_above_hull_meV_per_atom": 15, "magnetic_order": "antiferromagnetic", "kind_of_order_is_decided_in_this_method": false}, "notes_on_the_results": {"notes": ["Within 1.5 eV of the Fermi level the density of states, per eV and atom and averaged over about 0.1 eV, is highest (2.87) at the lower end of that range. Within 1.5 eV of the Fermi level it is lowest (0.47) at the upper end of that range.", "The remaining notes are on the crystal's structure and ground state.", "The magnetic order is undecided, since the lowest states are too close to rank with confidence."]}, "run_times": {"this_property": ["Our DFT code, r²SCAN single point with density of states (32 atoms, 300 k-points, 1,083-point k-mesh for the density of states, spin-polarised): 2.2 min on 16 vCPUs (AMD EPYC)."]}}